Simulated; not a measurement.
{"formula": "La2AuSi", "space_group": "P2_1/m", "property": "Mössbauer parameters", "of": {"nucleus": "197Au"}, "method": {"name": "r²SCAN", "program": "dft", "known_error": "Those of linear gold(I) were 11 to 38% too small, and those of square-planar gold(III) up to 1.9 mm/s off, most of all where the measured one is near zero."}, "notes": ["Spin–orbit coupling is left out, which can move the gradients at and beside Au. In our tests it moved some heavy elements' by next to nothing, and Bi's in Bi₂Se₃ by over half.", "The line was fitted to shifts from −1.47 to +2.45 mm/s, so one outside that range may be further off."], "caution": "The crystal's structure or ground state is in some doubt; see the notes after the results.", "structure": {"cell": {"a": 6.108, "b": 4.403, "c": 8.625, "beta": 109.47}, "sites": [["La", "2e", 0.205, 0.25, 0.4244], ["La", "2e", 0.7081, 0.25, 0.9336], ["Au", "2e", 0.1429, 0.25, 0.7876], ["Si", "2e", 0.6316, 0.25, 0.2918]], "relaxed_in": "r²SCAN", "starting_structure": "a calculated one from the Alexandria database"}, "values": {"sites": {"Au": {"isomer_shift_mm_per_s": null, "quadrupole_splitting_mm_per_s": 2.47, "Vzz_1e21_V_per_m2": 23.0, "asymmetry": 0.24, "Vzz_axis": "at 89° to its shortest bond (to Si)"}}}, "ground_state": {"method": "r²SCAN", "program": "dft", "energy_above_hull_meV_per_atom": 58, "magnetic_order": "none", "kind_of_order_is_decided_in_this_method": false}, "notes_on_the_results": {"notes": ["The parameters are for atoms at rest. Velocities are for the γ ray of 77.3 keV. The splitting has the sign of eQVzz, for the ground level's tabulated quadrupole moment Q of +547 mb (Stone, IAEA, INDC(NDS)-0833, 2021).", "At Au the isomer shift comes out as +6.37 mm/s.", "By Löwdin's projections in the DFT code, Au's d orbitals hold 9.53 electrons, and dxy + dx²−y² − (dxz + dyz)/2 − dz² is −0.01, with z along the axis of Vzz. These counts move charge from anions to cations, so they compare only between sites with like neighbours, and to about 0.03 electron. A positive imbalance makes Vzz more positive, but uneven p orbitals, which aren't counted, often outweigh it.", "The isomer shift is against a source in Pt, from the density at the nucleus by a straight line that is fitted to the measured shifts of 12 sites. It misses those by nearly a fifth of their range, so the shift isn't given as a value.", "The remaining notes are on the crystal's structure and ground state.", "The magnetic order is undecided, since the lowest states are too close to rank with confidence."]}, "run_times": {"this_property": ["r²SCAN single point with electric field gradients (8 atoms, 1,800 k-points): 68 s on 16 vCPUs (Intel Xeon).", "r²SCAN single point with electric field gradients on a coarser k-mesh as a check (8 atoms, 880 k-points): 65 s on 4 vCPUs (Intel Xeon).", "r²SCAN single point (8 atoms, 384 k-points): 17 s on 16 vCPUs (Intel Xeon).", "Together these used 27 vCPU-minutes."]}}